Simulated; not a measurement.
{"formula": "Ca2LaRh", "space_group": "Cmcm", "property": "surface energy and work function", "of": {"face": "(0 2 1)", "termination": "La, with Rh at 1.48 Å beneath it as cut"}, "method": {"name": "r²SCAN on a slab", "program": "dft", "known_error": "In our r²SCAN tests, work functions were 0.2 eV too low on average and up to 0.7 (37 faces of 16 crystals), and five elements' mean surface energies within 21% of measurement; compounds' are untested."}, "notes": ["The surface stress is rough: in our test on one face of a metal, it went from 0.8 to 1.9 N/m with the mesh and the thickness.", "Layers, chains or molecules can stay where the learned potential left them, with forces under the limit, so the outer atoms' moves are unsure.", "The cut isn't flat, but goes round some atoms.", "The cut breaks 8.5 Ca–La (3.83 Å), 4.3 Ca–Ca (3.60 Å) and 4.3 Ca–Rh (3.33 Å) bonds per nm², for the two new faces together.", "The slab is bare and stoichiometric. A learned potential (PET-OMat) chose its cut and starting positions, from which r²SCAN relaxed it. A reconstruction may have been missed, and no other thickness was tried."], "values": {"surface_energy_J_per_m2": 0.62, "work_function_eV": 2.61, "tensile_surface_stress_averaged_over_directions_N_per_m": 0.5, "outer_atoms_move_out_from_slab_middle_A": {"La": -0.09}}, "structure": {"cell": {"a": 3.955, "b": 13.102, "c": 9.864}, "sites": [["Ca", "8f", 0, 0.1492, 0.0725], ["La", "4c", 0, 0.4102, 0.25], ["Rh", "4c", 0, 0.7742, 0.25]], "relaxed_in": "r²SCAN", "starting_structure": "a calculated one from the Alexandria database", "slab": {"atoms": 24, "thickness_A": 16.4, "surface_cell": {"a": 3.95, "b": 12.0, "gamma": 80.5}}}, "ground_state": {"method": "r²SCAN", "program": "dft", "energy_above_hull_meV_per_atom": 0, "magnetic_order": "none"}, "notes_on_the_results": {"notes": ["Another cut of this face gives 0.59 J/m²."]}, "run_times": {"this_property": ["The learned potential PET-OMat, first guess at the structure, which DFT may not use (8 atoms): 11 s on 4 vCPUs (AMD EPYC).", "The learned potential PET-OMat, screening and relaxations of candidate slabs, 3 runs (at most 112 atoms): from 34 s (1 face) to 2.2 min (13 faces) on 16 vCPUs (AMD EPYC), summing to 3.8 min.", "r²SCAN relaxation in a fixed cell, 4 runs (cell with vacuum): from 20 s (16 atoms, 40 k-points, 5 steps) to 48 s (24 atoms, 30 k-points, 6 steps) on 16 vCPUs (AMD EPYC), summing to 2.2 min.", "r²SCAN single point, 7 runs: from 14 s (8 atoms, 784 k-points) to 53 s (24 atoms, 70 k-points, cell with vacuum) on 16 vCPUs, summing to 3.8 min.", "Together these used 2.6 vCPU-hours.", "These runs were for 4 cuts of its faces together."]}}